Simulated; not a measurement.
{"material": "amorphous SiO₂/largely crystalline HfO₂ with an oxide layer of Ac, at 10.9×10¹⁴ cations/cm²", "family": "thinner and thicker dipole layers between amorphous silica and largely crystalline hafnia", "design": {"dopant": "Ac", "codopant": null, "share": 50, "cations": 12}, "added_cations_1e14_per_cm2": {"Ac": 10.88}, "method": "Learned potentials made this structure. NEP89 quenched the two films, and PET-MAD relaxed them, and then, with every mass set to 25 u, melted the middle of the stack at 5000 K, held it at 3200 K for 4.5 ps, cooled it to 1400 K in 9 ps and then to 100 K, and relaxed it. r²SCAN at 500 eV (PAW, Γ point, dipole correction) then relaxed it for up to 12 steps, towards 0.12 eV/Å. Atoms tagged 0 stayed where the potentials put them, and those tagged 2 moved as one body. The undoped stacks' and crystalline oxides' values were calculated beforehand in the DFT code, with the same PAW files. A threshold shift is the vacuum step of a blank, which is the same stack with a layer of HfO₂, less this stack's. The blank's layer has as many cations as this one. What HSE06 adds to the blank is taken from a blank with eight. No cell was tested for whether bonds still join the silica to the hafnia.", "check_against_measurements": "At this dose the method failed its check. With La, Al and Y, mean shifts from the blank were 0.37 V off, where predicting no shift gives 0.29, though the three came out in the measured order. From the stack with no layer, which wasn't the check's zero, they were 0.20 V off. The measured values were interpolated or scaled from other doses, and the other elements and quantities are unchecked at this one. No measured shift was compared for Ac.", "limits": "There is no silicon channel, gate metal or fixed charge, and the layer was put at the interface by hand. The potentials have no explicit long-range electrostatics. PET-MAD's energies favour large dipoles more than r²SCAN's do, so it probably exaggerates differences between layers. The slab's free faces can set its gap. The melt's height is fixed by an assumed volume for each oxide, which the added thickness mostly repeats.", "note": "This is one small glass. Its step scatters from glass to glass by 0.6 to 1.2 V, depending on the layer, so only the mean of many is a prediction. A state's shares are as the DFT code divides it among the atoms, and another division would give other shares.", "zero_of_the_shifts": "The blank only adds HfO₂ to HfO₂, which should shift nothing, yet its vacuum step lies 0.41 ± 0.05 V from that of the stack with no layer, for an unknown cause. So the zero of these shifts is unsure by about that much, and those from the blank were mostly more negative than the measured ones.", "threshold_shift_of_all_cells_V": {"mean": -0.761, "standard_error": 0.081, "cells": 127, "mean_from_the_stack_with_no_layer": -0.349}, "r2SCAN": {"vacuum_step_hafnia_less_silica_eV": -0.168, "slab_gap_eV": 3.708, "highest_filled_state_shares": {"Si": 0.01, "O": 0.94, "Hf": 0.01, "Ac": 0.05}, "lowest_empty_state_shares": {"Si": 0.19, "O": 0.7, "Hf": 0.0, "Ac": 0.11}, "threshold_shift_V": -2.414, "largest_force_left_eV_per_angstrom": 0.639, "dopants": {"Ac": {"effective_coordination_number": 5.86, "oxygen_bond_angstrom": 2.541, "share_of_its_oxygens_on_Si": 0.49, "share_of_its_oxygens_on_Hf": 0.44}}, "Si_O_Si_bridges": 39, "oxygens_on_one_Si": 18, "O_O_bonds": 0}, "structure_from_the_learned_potentials": {"cell_angstrom": [10.5, 10.5, 32.0], "elements": "Si O O O O O Si O O O O O Si Si O Si O O O Si O O O Si O Si Si Si O O Si Si O Si Si Si O O O Si Si O Si O O Si O O O O O Si O Si O O O O Si O Si O Si O O O O O O O O O O O O O O O Hf Hf O O O O O Hf Hf Hf Hf O O O O O O O Hf O Hf Hf O Hf O Hf Hf O O O O O Hf O O O O O O Hf O O O Hf O O Hf Hf O Hf O O Hf O Hf Hf O Hf O O O O O O Hf Hf O O O Ac O O O O O Ac Ac Ac O O O Ac Ac O Ac O O Ac O O Ac O Ac O Ac Ac", "tags": "110111110011111110000100100001110110001000001000001010101010001011100111111222121221212111212211212222212221112112122112121111122212212211122211111111111111111111111111111111", "positions_angstrom": [[4.974, 6.427, 11.604], [5.339, 6.4, 14.977], [5.498, 1.942, 7.986], [5.178, 7.958, 12.132], [0.342, 1.06, 17.274], [8.82, 2.794, 13.952], [2.377, 6.437, 9.683], [8.155, 2.013, 19.044], [8.62, 5.064, 6.886], [3.021, 6.167, 8.192], [3.164, 1.595, 12.708], [0.568, 4.685, 12.906], [5.764, 9.155, 11.166], [7.596, 3.207, 13.023], [6.494, 6.004, 11.193], [0.481, 5.959, 11.969], [8.062, 4.015, 11.67], [2.45, 4.68, 5.983], [6.457, 4.384, 8.215], [3.416, 8.642, 6.447], [3.221, 0.674, 7.626], [8.314, 5.72, 9.412], [1.993, 8.897, 7.243], [6.089, 3.212, 7.164], [1.365, 5.54, 10.58], [8.752, 9.887, 7.508], [2.376, 6.126, 6.677], [6.188, 8.374, 7.998], [5.011, 3.895, 6.16], [3.639, 1.653, 10.076], [5.117, 4.99, 14.226], [7.715, 0.262, 12.891], [9.232, 0.253, 6.208], [8.047, 5.5, 10.988], [1.363, 0.577, 16.073], [0.744, 7.982, 7.77], [3.233, 3.182, 7.978], [9.786, 8.64, 7.68], [1.236, 7.685, 9.336], [7.53, 5.58, 8.002], [8.826, 3.444, 6.787], [0.48, 1.343, 7.826], [0.002, 1.269, 6.266], [3.533, 9.895, 5.417], [6.418, 4.042, 13.798], [3.462, 3.5, 6.379], [7.404, 2.807, 6.316], [4.726, 8.61, 7.38], [8.807, 0.345, 8.827], [3.287, 2.171, 5.472], [9.12, 3.705, 20.961], [3.953, 1.818, 8.528], [4.698, 10.32, 11.438], [2.821, 0.724, 6.02], [9.02, 6.619, 16.976], [9.991, 2.781, 5.859], [6.934, 1.723, 12.608], [9.069, 2.975, 8.329], [9.014, 5.116, 17.603], [6.768, 6.92, 7.58], [9.789, 1.638, 8.886], [0.836, 6.633, 6.839], [3.326, 0.71, 11.374], [7.237, 9.408, 7.334], [4.166, 3.963, 15.035], [10.326, 1.682, 10.393], [8.026, 9.7, 17.372], [3.229, 7.18, 5.766], [1.272, 0.677, 5.505], [9.344, 6.318, 11.601], [7.276, 10.392, 14.419], [6.04, 8.651, 9.633], [1.224, 7.211, 20.787], [9.032, 5.464, 22.846], [3.72, 0.077, 20.818], [10.174, 5.435, 26.534], [2.117, 5.441, 26.573], [7.685, 3.693, 24.765], [2.831, 2.002, 20.957], [0.969, 0.186, 26.154], [6.577, 3.644, 20.797], [10.212, 3.685, 24.577], [2.118, 8.934, 26.574], [4.605, 9.458, 15.552], [4.919, 5.447, 26.515], [10.215, 0.074, 22.467], [3.55, 8.94, 25.039], [10.339, 3.889, 22.545], [2.49, 5.39, 21.264], [8.982, 7.12, 20.814], [4.92, 1.946, 26.517], [9.024, 0.271, 20.855], [10.211, 7.187, 24.577], [4.96, 7.192, 24.557], [1.357, 3.556, 21.154], [1.122, 0.941, 21.209], [8.802, 5.443, 25.061], [2.93, 8.528, 19.078], [8.802, 1.943, 25.061], [0.97, 7.188, 26.156], [7.688, 7.195, 24.766], [6.21, 0.195, 26.149], [4.919, 8.944, 26.513], [4.528, 6.875, 19.083], [0.971, 3.686, 26.156], [2.431, 0.187, 24.756], [4.959, 3.69, 24.561], [6.282, 0.567, 20.557], [6.163, 6.715, 20.372], [3.825, 5.403, 22.907], [6.212, 3.694, 26.148], [6.41, 5.464, 22.611], [3.797, 7.129, 21.078], [7.359, 5.445, 26.578], [3.817, 1.93, 22.799], [2.434, 3.69, 24.759], [10.175, 8.943, 26.533], [2.606, 8.826, 21.203], [3.92, 3.815, 20.922], [2.121, 1.936, 26.573], [8.049, 5.202, 18.948], [6.212, 7.194, 26.146], [6.262, 8.897, 22.143], [9.276, 1.968, 22.862], [5.293, 7.165, 22.481], [7.807, 5.437, 21.014], [1.812, 9.505, 16.328], [3.551, 1.939, 25.042], [7.362, 1.946, 26.583], [7.684, 0.196, 24.767], [5.252, 3.711, 22.464], [7.359, 8.946, 26.579], [3.55, 5.442, 25.041], [5.214, 0.163, 22.353], [2.431, 7.19, 24.754], [8.802, 8.945, 25.06], [1.063, 9.022, 22.468], [2.828, 2.114, 18.951], [6.384, 1.905, 22.711], [4.958, 0.193, 24.56], [10.179, 1.937, 26.53], [10.21, 0.183, 24.574], [10.31, 7.28, 22.379], [7.748, 1.913, 21.162], [2.777, 1.437, 16.133], [5.541, 8.378, 18.18], [3.816, 8.945, 22.876], [4.008, 10.448, 17.944], [4.424, 5.469, 12.783], [2.281, 6.521, 16.403], [2.648, 5.689, 19.173], [3.781, 6.588, 10.504], [2.011, 10.282, 11.264], [10.473, 9.281, 11.146], [0.893, 7.292, 18.172], [6.353, 3.431, 18.307], [9.088, 8.914, 22.934], [8.353, 3.835, 16.825], [0.528, 0.876, 14.733], [4.768, 1.39, 14.615], [8.531, 1.269, 16.204], [4.889, 5.344, 17.868], [10.491, 2.378, 19.235], [5.824, 1.612, 16.76], [7.173, 9.651, 11.798], [0.487, 2.316, 12.731], [1.016, 7.424, 12.458], [9.295, 0.235, 12.638], [6.853, 8.198, 16.07], [0.095, 4.736, 18.015], [7.525, 9.031, 19.882], [1.038, 5.55, 22.689], [2.831, 4.256, 17.12], [3.023, 7.916, 14.73]]}, "structure_after_r2SCAN": {"cell_angstrom": [10.5, 10.5, 32.0], "elements": "Si O O O O O Si O O O O O Si Si O Si O O O Si O O O Si O Si Si Si O O Si Si O Si Si Si O O O Si Si O Si O O Si O O O O O Si O Si O O O O Si O Si O Si O O O O O O O O O O O O O O O Hf Hf O O O O O Hf Hf Hf Hf O O O O O O O Hf O Hf Hf O Hf O Hf Hf O O O O O Hf O O O O O O Hf O O O Hf O O Hf Hf O Hf O O Hf O Hf Hf O Hf O O O O O O Hf Hf O O O Ac O O O O O Ac Ac Ac O O O Ac Ac O Ac O O Ac O O Ac O Ac O Ac Ac", "tags": "110111110011111110000100100001110110001000001000001010101010001011100111111222121221212111212211212222212221112112122112121111122212212211122211111111111111111111111111111111", "positions_angstrom": [[5.062, 6.548, 11.578], [6.315, 6.311, 14.621], [5.498, 1.942, 7.986], [5.26, 8.091, 12.06], [0.629, 1.131, 17.27], [8.873, 2.873, 13.694], [2.422, 6.477, 9.699], [8.283, 2.594, 18.553], [8.62, 5.064, 6.886], [3.021, 6.167, 8.192], [3.16, 1.598, 12.631], [0.642, 4.918, 12.98], [5.913, 9.258, 11.127], [7.708, 3.196, 12.682], [6.57, 6.109, 11.114], [0.534, 6.108, 11.958], [8.224, 4.105, 11.418], [2.45, 4.68, 5.983], [6.457, 4.384, 8.215], [3.416, 8.642, 6.447], [3.221, 0.674, 7.626], [8.384, 5.834, 9.334], [1.993, 8.897, 7.243], [6.089, 3.212, 7.164], [1.419, 5.572, 10.586], [8.752, 9.887, 7.508], [2.376, 6.126, 6.677], [6.188, 8.374, 7.998], [5.011, 3.895, 6.16], [3.634, 1.668, 10.057], [5.498, 5.079, 14.068], [7.918, 0.343, 12.71], [9.232, 0.253, 6.208], [8.134, 5.635, 10.92], [1.49, 0.86, 15.904], [0.744, 7.982, 7.77], [3.233, 3.182, 7.978], [9.786, 8.64, 7.68], [1.257, 7.69, 9.309], [7.53, 5.58, 8.002], [8.826, 3.444, 6.787], [0.48, 1.343, 7.826], [0.002, 1.269, 6.266], [3.533, 9.895, 5.417], [6.39, 3.861, 13.346], [3.462, 3.5, 6.379], [7.404, 2.807, 6.316], [4.726, 8.61, 7.38], [8.807, 0.345, 8.827], [3.287, 2.171, 5.472], [9.266, 4.327, 20.497], [3.953, 1.818, 8.528], [4.915, 10.485, 11.396], [2.821, 0.724, 6.02], [9.382, 7.097, 16.421], [9.991, 2.781, 5.859], [7.211, 1.721, 12.117], [9.069, 2.975, 8.329], [9.323, 5.639, 17.111], [6.768, 6.92, 7.58], [9.789, 1.638, 8.886], [0.836, 6.633, 6.839], [3.419, 0.684, 11.346], [7.237, 9.408, 7.334], [4.571, 4.227, 15.076], [10.387, 1.645, 10.352], [8.39, 9.923, 17.094], [3.229, 7.18, 5.766], [1.272, 0.677, 5.505], [9.411, 6.466, 11.53], [7.365, 10.623, 14.203], [6.086, 8.693, 9.598], [1.41, 7.885, 20.374], [9.203, 6.128, 22.384], [3.84, 0.791, 20.438], [10.398, 6.123, 26.074], [2.341, 6.129, 26.114], [7.909, 4.381, 24.306], [2.981, 2.74, 20.572], [1.193, 0.873, 25.694], [6.708, 4.315, 20.243], [10.436, 4.372, 24.117], [2.342, 9.622, 26.114], [4.743, 9.687, 15.064], [5.143, 6.135, 26.056], [10.368, 0.778, 22.008], [3.774, 9.627, 24.579], [10.485, 4.558, 22.069], [2.652, 6.099, 20.836], [9.192, 7.734, 20.339], [5.144, 2.634, 26.057], [9.204, 0.978, 20.395], [10.435, 7.875, 24.118], [5.184, 7.879, 24.097], [1.517, 4.268, 20.712], [1.273, 1.693, 20.84], [9.026, 6.13, 24.602], [3.105, 9.248, 18.682], [9.026, 2.63, 24.601], [1.194, 7.875, 25.696], [7.911, 7.882, 24.306], [6.434, 0.883, 25.689], [5.143, 9.632, 26.053], [4.682, 7.583, 18.677], [1.195, 4.374, 25.696], [2.655, 0.875, 24.296], [5.183, 4.378, 24.101], [6.379, 1.201, 20.049], [6.352, 7.364, 19.961], [4.023, 6.107, 22.477], [6.436, 4.382, 25.689], [6.617, 6.104, 22.153], [3.983, 7.822, 20.674], [7.583, 6.132, 26.118], [3.999, 2.637, 22.388], [2.658, 4.378, 24.299], [10.398, 9.631, 26.073], [2.771, 9.495, 20.758], [4.075, 4.528, 20.518], [2.345, 2.624, 26.114], [8.294, 5.832, 18.431], [6.436, 7.882, 25.686], [6.44, 9.584, 21.748], [9.437, 2.659, 22.445], [5.513, 7.824, 22.018], [7.986, 6.067, 20.494], [1.58, 9.752, 15.701], [3.775, 2.627, 24.582], [7.586, 2.634, 26.124], [7.908, 0.884, 24.307], [5.459, 4.394, 21.984], [7.583, 9.634, 26.12], [3.774, 6.13, 24.581], [5.388, 0.827, 21.882], [2.655, 7.878, 24.294], [9.026, 9.633, 24.6], [1.211, 9.728, 21.991], [3.045, 2.829, 18.584], [6.556, 2.579, 22.207], [5.182, 0.88, 24.1], [10.403, 2.624, 26.07], [10.434, 0.871, 24.115], [10.489, 7.952, 21.908], [7.866, 2.572, 20.597], [2.988, 1.515, 15.935], [5.768, 9.064, 17.883], [3.99, 9.633, 22.444], [4.435, 11.198, 17.871], [4.535, 5.651, 12.803], [2.392, 7.04, 15.96], [2.854, 6.4, 18.786], [3.842, 6.667, 10.482], [2.242, 10.112, 11.214], [10.525, 9.405, 11.015], [0.978, 8.057, 17.614], [6.574, 4.161, 17.627], [9.261, 9.59, 22.482], [8.68, 4.337, 16.377], [0.593, 1.545, 14.761], [4.998, 1.57, 14.381], [8.704, 1.538, 16.028], [5.122, 6.166, 17.412], [10.677, 2.961, 18.787], [6.148, 1.938, 16.476], [7.393, 9.65, 11.658], [0.614, 2.55, 12.637], [1.095, 7.583, 12.328], [9.516, 0.246, 12.629], [6.954, 8.465, 15.746], [0.364, 5.259, 17.614], [7.774, 9.634, 19.438], [1.2, 6.231, 22.26], [2.933, 4.909, 16.866], [2.929, 8.416, 14.197]]}, "run_times": ["melt and quench of 2 cells with the learned potential PET-MAD, 64 runs (174 atoms): 2,699 to 5,147 s each on 4 vCPUs (AMD EPYC, Intel Xeon).", "r²SCAN relaxation, 128 runs (174 atoms): 419 to 4,135 s each on 16 vCPUs (AMD EPYC, Intel Xeon).", "a step, with no result as it stopped with an error, 8 runs: 7 to 9 s each on 16 vCPUs (AMD EPYC, Intel Xeon)."]}